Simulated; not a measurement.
{"formula": "Na3LiAg4F8", "space_group": "C2/m", "property": "effective masses", "method": {"name": "r²SCAN without spin–orbit coupling or phonons, as the bare bands' conductivity masses, averaged over each edge's carriers at 300 K", "program": "The DFT code and BoltzTraP2 26.3.1"}, "notes": ["A carrier's mass is the harmonic mean over directions.", "The distance to the next band is the least at one k-point, among the states within 0.1 eV of the edge.", "The calculated cell is nearly 4 copies of a smaller one. That folds the bands, so the next band can be the same one, brought from another wavevector.", "The remaining notes are on the crystal's structure and ground state.", "r²SCAN puts Cu's and Ag's filled d levels too high, so such a compound's gap is typically 1 to 2 eV too narrow, and can close."], "caution": "Some of these results are doubtful; see the notes after them.", "values": {"electron_mass_mₑ": 0.64, "electron_masses_by_direction_mₑ": {"at 13° from the normal to the ab plane": 0.62, "along b": 0.63, "at 13° from a": 0.67}, "electron_density_of_states_mass_mₑ": 0.63, "effective_density_of_conduction_states_at_300_K_per_cm3": 1.3e+19, "distance_to_the_next_conduction_band_eV": 3.77, "hole_mass_mₑ": 11, "hole_masses_by_direction_mₑ": {"at 3° from c": 5.8, "along b": 12, "at 3° from the normal to the bc plane": 44}, "hole_density_of_states_mass_mₑ": 15, "effective_density_of_valence_states_at_300_K_per_cm3": 1.5e+21, "distance_to_the_next_valence_band_eV": 0.0}, "structure": {"cell": {"a": 11.002, "b": 6.353, "c": 6.849, "beta": 121.6}, "sites": [["Na", "2a", 0, 0, 0], ["Na", "4e", 0.25, 0.25, 0], ["Li", "2b", 0, 0.5, 0], ["Ag", "2c", 0, 0, 0.5], ["Ag", "2d", 0, 0.5, 0.5], ["Ag", "4f", 0.25, 0.25, 0.5], ["F", "4i", 0.2384, 0, 0.2191], ["F", "4i", 0.2786, 0, 0.7946], ["F", "8j", 0.0106, 0.2589, 0.7871]], "relaxed_in": "r²SCAN", "starting_structure": "a calculated one from the Alexandria database"}, "ground_state": {"method": "r²SCAN", "program": "dft", "energy_above_hull_meV_per_atom": 26, "magnetic_order": "none"}, "notes_on_the_results": {"notes": ["The gap of these bands, 1.81 eV, is well under HSE06's with spin–orbit coupling, 3.16, so their edges may be other states than the real ones, or have other shapes."], "on_the_method": {"known_error": "We have no test on bands as narrow as its holes', whose masses depend strongly on the functional, and whose real carriers often hop as small polarons."}}, "run_times": {"this_property": ["r²SCAN single point with band energies, 5 runs (16 atoms, 48 k-points): from 9 s (bands at 124 k-points) to 22 s (bands at 295 k-points) on 16 vCPUs, summing to 69 s.", "BoltzTraP2, band interpolation and Boltzmann transport (16 atoms, 9 bands, 473 irreducible k-points): 7 s on 4 vCPUs (Intel Xeon).", "Together these used 19 vCPU-minutes."]}}